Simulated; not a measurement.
{"formula": "B2CS", "space_group": "I-42d", "property": "lattice thermal conductivity", "of": {"temperature_K": 600}, "method": {"name": "the phonons' Boltzmann equation with three-phonon, four-phonon and isotope scattering, and wave-like tunnelling between branches, on forces from r²SCAN", "program": "The DFT code, phono3py 4.13 and FourPhonon 1.3, with our own scripts for the force constants", "known_error": "In our test of r²SCAN near 300 K on 44 crystals that are bonded in three dimensions, it lay typically 13% above single crystals' measured values and 50% above polycrystals', and one in ten was off by a factor of 2."}, "notes": ["The crystal is taken as perfectly ordered, and any mixing of its elements on one kind of site, as in a solid solution, would usually lower the conductivity, and greatly if their masses differ widely.", "The conductivity is a mean over directions, for the perfect lattice as it is at 0 K, whether or not that survives to this temperature.", "The force constants were fitted to the forces in 140 randomly displaced supercells, with Born charges found by perturbation theory with r²SCAN.", "The strongest bonds set the cubic forces' share, which says little of a loosely held atom.", "The carriers' medians are weighted by the heat that each mode carries, and that of the free path needn't be the product of the other two. These medians follow whichever modes still carry the heat, so more scattering can raise them.", "Branches are counted from the lowest at each wavevector.", "The phonons' mesh has 1,210 wavevectors, and a listed mode's share of the heat is that of all its equivalent wavevectors together. The modes nearest Γ also stand for the longer waves that the mesh misses, so their shares, and those of the lowest frequencies, depend on the mesh.", "Tunnelling between branches is in the conductivity, and is left out of the shares of the heat and of the medians.", "The grains' walls are taken to scatter every phonon. The values by axis within one grain have the bulk crystal's tunnelling.", "Wavevectors q are in the reciprocal axes of the conventional cell.", "The remaining notes are on the crystal's structure and ground state.", "The gap in r²SCAN is typically 20 to 30% too narrow, by our tests."], "structure": {"cell": {"a": 4.149, "c": 8.201}, "sites": [["B", "8d", 0.1853, 0.25, 0.125], ["C", "4a", 0, 0, 0], ["S", "4b", 0, 0, 0.5]], "relaxed_in": "r²SCAN", "starting_structure": "a calculated one from the Alexandria database"}, "values": {"conductivity_W_per_m_K": 54, "conductivity_by_axis_W_per_m_K": {"a": 53, "b": 53, "c": 57}, "isotopically_pure_conductivity_W_per_m_K": 58, "conductivity_in_100_nm_grains_W_per_m_K": 34, "conductivity_by_axis_within_one_100_nm_grain_W_per_m_K": {"a": 34, "b": 34, "c": 33}, "frequency_below_which_heat_is_carried_in_100_nm_grains_cm-1": {"50%": 289, "90%": 532}, "percent_of_heat_by_the_lowest_three_branches_in_100_nm_grains": 64, "lattice_thermal_diffusivity_mm2_per_s": 14, "isochoric_heat_capacity_MJ_per_m3_K": 3.83, "heat_carriers": {"median_free_path_nm": 40, "median_speed_km_per_s": 6.9, "median_lifetime_ps": 5.7, "percent_of_heat_capacity_that_carries_half_the_heat": 2.5}, "frequency_below_which_heat_is_carried_cm-1": {"50%": 236, "90%": 486}, "percent_of_heat_by_frequency_cm-1": {"0 to 100": 17, "100 to 200": 22, "200 to 300": 29, "300 to 400": 15, "400 to 500": 9, "500 to 600": 5, "over 600": 4}, "percent_of_heat_by_branch": {"1": 34, "2": 18, "3": 23, "4": 2, "5": 5, "6": 4, "7 to 24": 15}, "modes_that_carry_the_most_heat": [{"branch": 1, "at": "q = (1/11, 0, 1/5)", "equivalent_wavevectors": 8, "frequency_cm-1": 84, "speed_km_per_s": 7.5, "lifetime_ps": 100, "percent_of_heat": 6.8}, {"branch": 3, "at": "q = (1/11, 0, 0)", "equivalent_wavevectors": 4, "frequency_cm-1": 90, "speed_km_per_s": 12, "lifetime_ps": 45, "percent_of_heat": 4.3}, {"branch": 3, "at": "q = (0, 0, 1/5)", "equivalent_wavevectors": 2, "frequency_cm-1": 100, "speed_km_per_s": 12, "lifetime_ps": 61, "percent_of_heat": 3.4}, {"branch": 1, "at": "q = (1/11, 1/11, 0)", "equivalent_wavevectors": 4, "frequency_cm-1": 81, "speed_km_per_s": 7.7, "lifetime_ps": 65, "percent_of_heat": 2.2}, {"branch": 3, "at": "q = (1/11, 0, 1/5)", "equivalent_wavevectors": 8, "frequency_cm-1": 142, "speed_km_per_s": 12, "lifetime_ps": 6.9, "percent_of_heat": 1.3}, {"branch": 1, "at": "q = (2/11, 1/11, 2/5)", "equivalent_wavevectors": 16, "frequency_cm-1": 170, "speed_km_per_s": 6.5, "lifetime_ps": 18, "percent_of_heat": 1.2}, {"branch": 1, "at": "q = (2/11, 1/11, 1/5)", "equivalent_wavevectors": 16, "frequency_cm-1": 145, "speed_km_per_s": 7.7, "lifetime_ps": 11, "percent_of_heat": 1.2}, {"branch": 1, "at": "q = (2/11, 0, 2/5)", "equivalent_wavevectors": 8, "frequency_cm-1": 163, "speed_km_per_s": 6.9, "lifetime_ps": 28, "percent_of_heat": 1.1}], "heat_capacity_weighted_anharmonic_linewidth_percent_of_frequency": 0.4, "cubic_forces_at_classical_thermal_displacements_percent_of_harmonic": 13, "four_phonon_percent_of_heat_carrying_phonons_scattering": 5, "tunnelling_percent_of_conductivity": 1}, "ground_state": {"method": "r²SCAN", "program": "dft", "energy_above_hull_meV_per_atom": 75, "magnetic_order": "none"}, "notes_on_the_results": {"notes": ["The conductivity would be 5% higher without four-phonon scattering, and 1% lower in the relaxation-time approximation.", "Our own correction for the longest sound waves, which phono3py's mesh samples poorly, gives 9% of the conductivity.", "By the fitted force constants, the lowest optical mode at Γ is 403 cm⁻¹, moving the atoms mostly perpendicular to c, with 87% of its kinetic energy on S and 10% on B; and the lowest mode of the waves that double the cell, at q = (1/2, 1/2, 0), is 300 cm⁻¹, with 75% of its kinetic energy on S and 19% on B.", "A separate calculation of its harmonic spectrum, by frozen waves, found no imaginary mode at its own wavevectors."]}, "run_times": {"this_property": ["Drawing of randomly displaced supercells: 1 s on 4 vCPUs (AMD EPYC).", "r²SCAN single point, 108 runs: from 8 s (24 atoms, 36 k-points) to 16 s (32 atoms, 32 k-points) on 4 vCPUs (AMD EPYC), summing to 20 min.", "r²SCAN single point, 36 runs: from 5 s (40 atoms, 24 k-points) to 14 s (40 atoms, 60 k-points) on 16 vCPUs (AMD EPYC), summing to 4.5 min.", "r²SCAN DFPT permittivity and Born charges with their ground state (8 atoms, 200 k-points, 11×11×11 k-mesh for the density and further k-points of its own for the field's response): 34 s on 4 vCPUs (AMD EPYC).", "phono3py and FourPhonon, phonon Boltzmann transport with three-phonon scattering and randomly sampled four-phonon processes, after a fit of force constants to given forces (8 atoms, 1,210 three-phonon q-points): 2.6 min on 16 vCPUs (AMD EPYC).", "Together these used 3.3 vCPU-hours."]}}